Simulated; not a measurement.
{"formula": "SrTiO3", "space_group": "Pm-3m", "property": "vacancy", "of": {"defect": "Sr vacancy", "charge": 0}, "method": {"name": "r²SCAN supercell, relaxed in a fixed cell", "program": "dft", "known_error": "In 25 pure metals the vacancy's energy was 0.3 eV from the measured one on average and up to 1.1 eV off, and five vacancies other than O's in compounds with a gap were 0.2 to 1.1 eV too low; no alloy or metallic compound was checked, and of magnetic compounds only two oxides, whose O vacancies were 0.3 and 0.9 eV too high."}, "notes": ["It is in a supercell of 80 atoms that repeats every 11.1 Å.", "In the compound the chemical potential of Sr is at most its element's, and wherever it is lower, the vacancy costs less by as much.", "Only the neutral defect was calculated, though in a crystal with a gap a charged one may cost less.", "The remaining notes are on the crystal's structure and ground state.", "The gap in r²SCAN is typically 20 to 30% too narrow, by our tests."], "caution": "Some of these results are doubtful; see the notes after them.", "structure": {"cell": {"a": 3.907}, "sites": [["Sr", "1a", 0, 0, 0], ["Ti", "1b", 0.5, 0.5, 0.5], ["O", "3c", 0, 0.5, 0.5]], "relaxed_in": "r²SCAN", "starting_structure": "a measured one from the Crystallography Open Database"}, "values": {"formation_energy_with_its_atom_put_in_its_element_eV": 9.32, "the_same_with_no_atom_moved_eV": 10.34, "element_as": "fcc Sr (space group Fm-3m, ferromagnetic in r²SCAN, unlike the real metal; the moments lower that metal by about 8 meV per Sr atom)", "change_of_net_moment_muB": 0.0}, "ground_state": {"method": "r²SCAN", "program": "dft", "energy_above_hull_meV_per_atom": 0, "magnetic_order": "none"}, "notes_on_the_results": {"notes": ["Relaxing moves the nearest atoms: 12 O by 0.08 Å outwards.", "The crystal's gap in r²SCAN is 2.26 eV, and the vacancy leaves 2.0 holes in the valence band or near it. Electrons or holes crowd the band of so small a cell, and an estimate of that, 0.14 eV, has been taken off the energy. Even so, the vacancy's energy can lie 0.5 eV from a lone one's.", "Many real oxides, nitrides and halides trap a hole on one or two anions beside a cation's vacancy, and a functional without exact exchange tends to spread it. So such a vacancy's empty levels may lie much deeper in the gap, and nothing here shows that it is a shallow acceptor.", "A learned potential (PET-OMat) gave DFT its first guess. It finds the crystal itself ready to distort, which may be its own error, so it didn't look for other minima, and one may be lower. Two further starting structures for DFT had a new bond between two of the vacancy's anions. Those gave no clearly lower form. Also relaxed: the same site from a starting structure with bonded anions, 0.67 eV higher (its largest move is O's 0.73 Å and its shortest new contact is O–O at 1.49 Å); the same site from a starting structure with bonded anions, 1.53 eV higher (its largest move is O's 1.21 Å, its shortest new contact is O–O at 1.50 Å and its highest filled level lies about 0.5 eV above the valence band)."]}, "run_times": {"this_property": ["The learned potential PET-OMat, relaxations of a supercell with a vacancy (79 atoms, 1 defect position): 33 s on 16 vCPUs (Intel Xeon).", "r²SCAN relaxation in a fixed cell, 4 runs (2×2×2 k-mesh): from 16 s (80 atoms, 4 steps) to 44 s (79 atoms, 10 steps) on 16 vCPUs (AMD EPYC), summing to 1.9 min.", "r²SCAN single point, 6 runs (79 atoms, 2×2×2 k-mesh, spin-polarised): 24 to 39 s each on 16 vCPUs (AMD EPYC), summing to 3.2 min.", "r²SCAN single point, 4 runs: from 4 s (5 atoms, 256 k-points) to 57 s (79 atoms, 16 k-points) on 4 vCPUs, summing to 2.0 min.", "Together these used 1.7 vCPU-hours.", "Its runs, timed or not, include those on the perfect crystal, but not any shared ones behind its element's energy."]}}